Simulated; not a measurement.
{"formula": "La3CoO7", "space_group": "Cmcm", "property": "band gap", "method": {"name": "HSE06, without phonons or spin–orbit coupling", "program": "dft", "known_error": "In our tests on 44 magnetic insulators of 3d metals, HSE06 missed the measured gap, mostly an edge of absorption, by 0.7 eV on average, and was usually too wide."}, "notes": ["The least direct gap is taken within one spin.", "HSE06 can hold up moments and open a false gap in a compound that is really a metal, as many with one d electron or a mixed valence are.", "Coordinates of k are in the reciprocal axes of the conventional cell.", "The remaining notes are on the crystal's structure and ground state.", "r²SCAN+U can choose the wrong magnetic order, or give one to a crystal that really has none."], "caution": "The crystal's structure or ground state is in some doubt; see the notes after the results.", "structure": {"cell": {"a": 11.29, "b": 7.21, "c": 7.522}, "sites": [["La", "4a", 0, 0, 0], ["La", "8g", 0.2112, 0.3393, 0.25], ["Co", "4b", 0, 0.5, 0], ["O", "4c", 0, 0.4184, 0.25], ["O", "8g", 0.1304, 0.039, 0.25], ["O", "16h", 0.1189, 0.3261, 0.5428]], "relaxed_in": "r²SCAN+U (U = 2.3 eV on Co)", "starting_structure": "a guess, made by putting other elements into another crystal's structure, and relaxing or resizing it with learned potentials"}, "values": {"band_gap_eV": 0.23, "gap_type": "between opposite spins", "valence_top_at": "zone-boundary point k = (1, 0, 0)", "conduction_bottom_at": "Γ", "least_direct_gap_eV": 0.47, "least_direct_gap_at": "zone-boundary point k = (1, 0, 0)", "sizes_of_the_largest_moments_within_atomic_spheres_μB": {"Co": 1.91, "O": 0.19}}, "ground_state": {"method": "r²SCAN+U", "program": "dft", "energy_above_hull_meV_per_atom": 124, "band_gap_eV": 0.0, "magnetic_order": "ferromagnetic", "kind_of_order_is_decided_in_this_method": false}, "notes_on_the_results": {"notes": ["The valence top is in the minority spin, and the conduction bottom in the other.", "The remaining notes are on the crystal's structure and ground state.", "The magnetic order is undecided, since the lowest states are too close to rank with confidence.", "The crystal comes out as a metal with its U, which suits insulators: a U favours moments, and an order of charges or orbitals that would open a gap can be missed."]}, "run_times": {"this_property": ["HSE06 single point with band energies, 3 runs (22 atoms, 48 k-points, spin-polarised): from 97 s to 2.4 min (both of those: bands at 6 k-points) on 16 vCPUs (AMD EPYC), summing to 5.7 min.", "PBEsol+U single point, 5 runs (22 atoms, 8 k-points, spin-polarised): 12 to 18 s each on 4 vCPUs (AMD EPYC), summing to 70 s.", "PBEsol+U search for the lowest filling of the orbitals (22 atoms, 8 k-points, spin-polarised, light settings): 3.2 min on 4 vCPUs (AMD EPYC).", "Together these used 1.8 vCPU-hours."]}}